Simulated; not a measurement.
{"step": "SiH3I* → SiH2I* + H*", "face": "Mo(321)", "about": "Part of a network of reactions for the thermal atomic layer deposition of Mo on itself. The slab was cut from the crystal at rev-vdW-DF2's lattice (a = 3.149 Å), and is 8.2 Å thick, with its lowest 45% of atoms held. It has narrow (110) terraces, between close-packed steps. In rev-vdW-DF2's tests of this slab with Cl, CO and an adatom, a finer k-mesh than the energies' moved an energy of adsorption by up to 0.02 eV (0.9%), a wider cell (where the site was the same) by 0.010 eV (0.5%), and more held layers by 0.007 eV (0.4%), where the percentages are of those energies' mean size.", "method": "Plane-wave PAW DFT in our DFT code. rev-vdW-DF2 made the structures and vibrations, from starts that learned potentials proposed, and r²SCAN+rVV10, optB88-vdW and RPBE are single points on those structures. optB88-vdW is close kin to rev-vdW-DF2, so their agreement shows little, and RPBE has no dispersion, so it binds large fragments too weakly. A star marks what is adsorbed. Each fragment is alone in its cell on a clean face, where a film that grows is crowded and rough. Energies are electronic, with no zero-point energy unless they say so. The slab is Mo66, with its lowest 30 atoms held, in a cell of 1.11 nm² by 27.5 Å, with a dipole correction. Its k-mesh is 2×2 shifted for structures and 3×3 for energies, which are extrapolated from a Gaussian smearing of 0.2 eV. Each energy had a search for lower electronic states. rev-vdW-DF2's also tested for a magnet, and the other methods have spin only where it found one. Reactants and products are each at their lowest found, and apart, from runs that aren't among those timed here. For a metal complex that any cycle doses, a whole silane, H2, O2, O3 and N2O, that is only among the forms in which it lands from the gas.", "search": "The learned potential PET-MAD began 18 scans and 40 guesses with the bonds half made, and refined the lowest, which it also tried at 24 other places. Another learned potential climbed from 32 copies of the lowest tops.", "known_errors": ["Against 9 binding energies of H, O and small molecules on Ru, Rh and Ir, derived from measurements, the mean absolute error was 0.33 eV (29% of the mean size) in rev-vdW-DF2, 0.49 (43%) in r²SCAN+rVV10, 0.33 (29%) in optB88-vdW and 0.29 (25%) in RPBE. In rev-vdW-DF2, all of them were too strong. RPBE's error is mostly that of NH₃ and two alkanes, which it binds too weakly or not at all. In rev-vdW-DF2, 7 differences between them of over 0.2 eV (0.61 on average) were 25% off, and 100% had the right sign. So rev-vdW-DF2 missed our pass mark (0.2 eV and 25%, with differences under 50% off and 85% right in sign). Trends between faces are barely tested. No measured case had a halogen, a precursor or a large ligand, or was on Mo or a compound.", "A random 162 steps were searched again on PET-MAD alone, about three times as hard and from another seed. In rev-vdW-DF2 its top was over 0.1 eV lower (about 14% of a typical barrier) in 24, and that much higher in 11. Only 10 of the lower ones were converged saddles that lead to the products, and those were at most 0.5 eV lower.", "As a test of the program alone, VASP made r²SCAN+rVV10 single points on the same structures for 1099 steps of smaller fragments without spin. Its barriers differed from our DFT code's by a mean 0.004 eV (0.6% of their mean size), and by at most 0.03."], "outcome": "Its barrier is unknown, which doesn't show that the step is slow. DFT converged no saddle on the lowest proposed path, and gave no sound estimate of its top.", "notes": ["SiH3I* has no energy, as it relaxed to SiH2* + H* + I*."], "run_times": ["a search for a fragment's poses with the learned potential PET-MAD (71 atoms): 164 s on 16 vCPUs (AMD EPYC).", "a search for a step's saddles with the learned potential PET-MAD (71 atoms): 1,195 s on 16 vCPUs (Intel Xeon).", "rev-vdW-DF2 search for a saddle and its ends in our DFT code, with the learned potential PET-MAD choosing the steps (71 atoms): 2,652 s on 16 vCPUs (AMD EPYC).", "rev-vdW-DF2 relaxation of a slab in our DFT code (66 atoms): 29 s on 16 vCPUs (AMD EPYC).", "rev-vdW-DF2 single point on a slab in our DFT code, with a search for lower electronic states, 2 runs (66 atoms): 27 to 326 s each on 16 vCPUs (AMD EPYC).", "r²SCAN+rVV10 single point on a slab in our DFT code, with a search for lower electronic states (66 atoms): 185 s on 16 vCPUs (AMD EPYC).", "optB88-vdW single point on a slab in our DFT code, with a search for lower electronic states (66 atoms): 40 s on 16 vCPUs (AMD EPYC).", "RPBE single point on a slab in our DFT code, with a search for lower electronic states (66 atoms): 35 s on 16 vCPUs (AMD EPYC).", "searches for saddles and their ends with a learned potential, and not DFT (71 atoms): 29 s on one shared H100.", "rev-vdW-DF2 relaxation of a held top in our DFT code, with the learned potential PET-MAD choosing the steps (71 atoms): 830 s on 16 vCPUs (Intel Xeon)."]}